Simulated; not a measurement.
{"property": "the formation energy of a kink in a step, from a kinked vicinal face", "crystal": "bcc Ta", "terrace": "(110)", "step": "the step along [001]", "kinked_faces": "(10 5 -1)", "series": ["Kinks in the step along [001] on Ta(110), by the kinks' spacing", "Kinks every 2.5 periods in the step along [001] between the (110) terraces of bcc crystals, by the crystal"], "method": "Plane-wave PAW DFT in VASP 6.6.1, in r²SCAN+rVV10, PBEsol, RPBE and LDA, with the dataset Ta_pv (made for PBE), a cutoff of 400 eV and 0.3 eV of first-order Methfessel–Paxton smearing, from which the energies are extrapolated to none. In rVV10, b is 11.95. PBEsol relaxed the atoms, keeping their symmetry, until no force passed 0.007 eV/Å, with rough real-space projectors and at least 12 k-points in the whole zone. Each method's energy is a single point on that structure, stretched to the method's own bulk lattice, on at least 64 k-points in PBEsol and as dense a mesh in the others. Each slab's energy includes a small correction for the truncation of its Ewald sum. The runs have no spin. There is no spin–orbit, zero-point or thermal term. No reconstruction was tried, though some real faces and edges have one.", "definitions": "At a kink a step moves sideways by one row of atoms. Its energy is that of a vicinal face with regularly kinked steps, less that of its terraces, from flat slabs, and less that of the same length of straight step, from a vicinal face with nearly the same terraces' width and thickness. It includes the kinks' interaction at this spacing. The distance between thermal kinks is an estimate for independent single kinks with no vibrational entropy: a × (1 + exp(ε/kT)/2), where a is the spacing of the edge's atoms and ε is the kink's energy. Each slab was cut from the bulk crystal with a centre of inversion, so that its two faces are alike, and no atom is held. Lengths are in Å, and atoms are listed from the outermost in. Neighbours are those within 3.41 Å as cut. An atom's move and the mean change in its distances to them are from the slab as cut. Its d centre is the mean energy of its filled d states, relative to the Fermi level.", "kink_energy_meV": {"r²SCAN+rVV10": 301, "PBEsol": 274, "RPBE": 257, "LDA": 267}, "changes_in_PBEsol's_kink_energy_in_numerical_checks": {"slabs about 9.5 Å thick in place of 12.5": "-22 meV (8%)", "a k-mesh about 1.25 times as coarse each way": "-3 meV (1%)", "slabs about 18 Å thick in place of 12.5": "-15 meV (6%)"}, "trial_with_spin": "In r²SCAN+rVV10, on the relaxation's k-mesh and begun with 1 μB on each transition-metal atom, the thinner kinked slab kept up to 0.11 μB on an atom, and changed in energy by -2 meV for each kink, with its terrace and all that lies beneath.", "mean_distance_between_thermal_kinks_nm": {"25 °C": {"r²SCAN+rVV10": 20000.0, "PBEsol": 7100.0, "RPBE": 3600.0, "LDA": 5400.0}, "200 °C": {"r²SCAN+rVV10": 270.0, "PBEsol": 140.0, "RPBE": 90.0, "LDA": 120.0}, "400 °C": {"r²SCAN+rVV10": 30.0, "PBEsol": 19.0, "RPBE": 14.0, "LDA": 17.0}}, "straight_step's_energy_at_this_thickness_meV_per_period": {"r²SCAN+rVV10": 485, "PBEsol": 508, "RPBE": 410, "LDA": 541}, "in_PBEsol": {"kinked_slabs": [{"kinks'_spacing_ang": 8.2, "terraces'_mean_width_ang": 7.0, "missing_neighbours_per_kink_beyond_the_straight_step's": 1.0, "fall_in_the_kink's_energy_by_relaxation_meV": 23, "face": "(10 5 -1)", "atoms": {"Ta": 40}, "thickness_in_the_terrace's_layers": 5.3, "cell_ang": [[8.528, 0.0, 0.0], [1.895, 7.091, 0.0], [0.0, 0.0, 23.4]], "upper_face's_atoms_that_lack_neighbours": ["Ta at 2.93 2.29 17.09; 7 neighbours; moved by +0.09 +0.01 -0.31; bonds -4.8%; d centre -1.53 eV", "Ta at 6.01 1.49 16.82; 8 neighbours; moved by +0.01 +0.06 -0.29; bonds -3.9%; d centre -1.59 eV", "Ta at 0.64 0.66 16.65; 9 neighbours; moved by +0.01 +0.06 -0.16; bonds -2.2%; d centre -1.58 eV", "Ta at 5.68 6.91 16.48; 10 neighbours; moved by -0.01 +0.07 -0.04; bonds -1.3%; d centre -1.65 eV", "Ta at 8.86 6.09 16.22; 10 neighbours; moved by +0.02 +0.09 -0.01; bonds -1.0%; d centre -1.59 eV", "Ta at 3.48 5.18 15.92; 11 neighbours; moved by +0.01 +0.03 -0.02; bonds -0.6%; d centre -1.63 eV", "Ta at 6.66 4.40 15.66; 11 neighbours; moved by +0.03 +0.09 +0.02; bonds -0.2%; d centre -1.58 eV", "Ta at 1.24 3.50 15.40; 12 neighbours; moved by -0.02 +0.04 +0.05; bonds -0.3%; d centre -1.71 eV", "Ta at 4.43 2.65 14.99; 13 neighbours; moved by +0.01 +0.03 -0.08; bonds -1.2%; d centre -1.86 eV", "Ta at 7.59 1.79 14.74; 13 neighbours; moved by +0.01 +0.02 -0.04; bonds -0.9%; d centre -1.83 eV"]}], "straight_slab": {"terraces'_width_ang": 7.0, "face": "(210)", "atoms": {"Ta": 16}, "thickness_in_the_terrace's_layers": 5.3, "cell_ang": [[3.282, 0.0, 0.0], [0.0, 7.34, 0.0], [0.0, 0.0, 23.0]], "upper_face's_atoms_that_lack_neighbours": ["Ta at 0.82 1.86 16.72; 8 neighbours; moved by +0.00 +0.02 -0.29; bonds -3.6%; d centre -1.57 eV", "Ta at 2.46 7.04 16.24; 10 neighbours; moved by +0.00 +0.07 -0.03; bonds -1.4%; d centre -1.62 eV", "Ta at 0.82 4.86 15.55; 11 neighbours; moved by +0.00 +0.09 +0.01; bonds -0.3%; d centre -1.57 eV", "Ta at 2.46 2.61 14.77; 13 neighbours; moved by +0.00 +0.04 -0.03; bonds -0.9%; d centre -1.85 eV"]}}, "bulk_lattices_ang": {"r²SCAN+rVV10": {"a": 3.303}, "PBEsol": {"a": 3.282}, "RPBE": {"a": 3.339}, "LDA": {"a": 3.259}}, "run_times": ["r²SCAN+rVV10 fit of a bulk lattice, in VASP (1 atoms): 131 s on 16 vCPUs (AMD EPYC).", "PBEsol fit of a bulk lattice, in VASP (1 atoms): 31 s on 16 vCPUs (AMD EPYC).", "RPBE fit of a bulk lattice, in VASP (1 atoms): 37 s on 16 vCPUs (AMD EPYC).", "LDA fit of a bulk lattice, in VASP (1 atoms): 33 s on 16 vCPUs (AMD EPYC).", "PBEsol relaxation of a slab, in VASP, 12 runs (3 to 23 atoms): 57 to 1,126 s each on 16 vCPUs (AMD EPYC, Intel Xeon).", "r²SCAN+rVV10 single point of a slab, in VASP, 10 runs (3 to 16 atoms): 293 to 3,270 s each on 16 vCPUs (AMD EPYC, Intel Xeon).", "PBEsol relaxation of a slab, in VASP, 3 runs (31 to 58 atoms): 609 to 1,664 s each on 32 vCPUs (AMD EPYC).", "r²SCAN+rVV10 single point of a slab, in VASP, 3 runs (31 to 40 atoms): 185 to 1,930 s each on 32 vCPUs (Intel Xeon).", "PBEsol single point of a slab, in VASP, 13 runs (3 to 23 atoms): 73 to 1,228 s each on 16 vCPUs (AMD EPYC, Intel Xeon).", "PBEsol single point of a slab, in VASP, 4 runs (31 to 58 atoms): 852 to 3,730 s each on 32 vCPUs (AMD EPYC).", "RPBE single point of a slab, in VASP, 10 runs (3 to 16 atoms): 98 to 1,059 s each on 16 vCPUs (AMD EPYC, Intel Xeon).", "RPBE single point of a slab, in VASP (40 atoms): 1,012 s on 32 vCPUs (AMD EPYC).", "LDA single point of a slab, in VASP, 10 runs (3 to 16 atoms): 97 to 826 s each on 16 vCPUs (AMD EPYC, Intel Xeon).", "LDA single point of a slab, in VASP (40 atoms): 1,224 s on 32 vCPUs (AMD EPYC)."]}